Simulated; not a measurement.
{"fragment": "MoCp2", "formula": "MoC10H10", "abbreviations": {"Cp": "cyclopentadienyl, C5H5"}, "face": "tetragonal MoSi₂(112)", "about": "Part of a network of reactions for the thermal atomic layer deposition of MoSi2 on itself. The slab was cut from the crystal at rev-vdW-DF2's lattice (a = 3.215, c = 7.867 Å), and is 8.3 Å thick, with its lowest 57% of atoms held and Si outermost. In rev-vdW-DF2 it had the lowest surface energy of 19 endings of 9 low-index faces that aren't polar, each in its smallest cell, at chemical potentials midway between those of the film's equilibria with its two neighbouring solids. In rev-vdW-DF2's tests of this slab with Cl, CO and an adatom, a finer k-mesh than the energies' moved an energy of adsorption by up to 0.02 eV (1.8%), a wider cell (where the site was the same) by 0.03 eV (2.3%), and more held layers by 0.09 eV (7.4%), where the percentages are of those energies' mean size. Its outer atoms shift off their symmetric places, in patterns that lie within 0.02 eV a cell of one another. The film is taken to be this form of the crystal, though it may grow in another, or be amorphous.", "method": "Plane-wave PAW DFT. rev-vdW-DF2 made the structures and vibrations, from starts that learned potentials proposed, and r²SCAN+rVV10, optB88-vdW and RPBE are single points on those structures. optB88-vdW is close kin to rev-vdW-DF2, so their agreement shows little, and RPBE has no dispersion, so it binds large fragments too weakly. A star marks what is adsorbed. Each fragment is alone in its cell on a clean face, where a film that grows is crowded and rough. Energies are electronic, with no zero-point energy unless they say so. The slab is Mo32Si80, with its lowest 64 atoms held, in a cell of 1.65 nm² by 27.5 Å, with a dipole correction. Its k-mesh is 2×2 shifted for structures and 2×2 shifted for energies, which are extrapolated from a Gaussian smearing of 0.2 eV. Each energy had a search for lower electronic states. rev-vdW-DF2's also tested for a magnet, and the other methods have spin only where it found one. Free molecules and solids were relaxed in rev-vdW-DF2 too, in cells and meshes of their own, and each method has one cutoff for them and the slab. Atoms count as bonded within 1.22 times the sum of their covalent radii plus 0.1 Å, and hollows of different stacking aren't told apart. Wavenumbers are with the slab held still, so by the reduced mass the stretch of a bond to one of its atoms is too low, by up to about half where that atom is much the lighter.", "search": "The learned potential PET-MAD relaxed 112 starts, which were made by docking it at random sites. It then tried 96 changes to the lowest. Another learned potential relaxed 144 more starts. DFT relaxed 2 of the proposed structures.", "known_errors": ["Against 9 binding energies of H, O and small molecules on Ru, Rh and Ir, derived from measurements, the mean absolute error was 0.33 eV (29% of the mean size) in rev-vdW-DF2, 0.49 (43%) in r²SCAN+rVV10, 0.33 (29%) in optB88-vdW and 0.29 (25%) in RPBE. In rev-vdW-DF2, all of them were too strong. RPBE's error is mostly that of NH₃ and two alkanes, which it binds too weakly or not at all. In rev-vdW-DF2, 7 differences between them of over 0.2 eV (0.61 on average) were 25% off, and 100% had the right sign. So rev-vdW-DF2 missed our pass mark (0.2 eV and 25%, with differences under 50% off and 85% right in sign). Trends between faces are barely tested. No measured case had a halogen, a precursor or a large ligand, or was on Mo or a compound.", "In all 26 whole reactions that were checked against tabulated enthalpies (of metal halides, carbonyls and RuO₄), all four methods put the way from the gaseous precursor to the film too far uphill, by a mean 1.6 to 1.9 eV a molecule (47% to 57% of the mean size). Their spread doesn't show this error, and how it's shared among the steps is unknown.", "A random 75 early fragments were searched again, about three times as hard and from another seed. In rev-vdW-DF2 that found a state over 0.1 eV lower (3% of a mean formation energy) in 6 of them, by at most 0.8 eV. The larger ones among them had had about 50 to 65 starts on PET-MAD, where later ones have 112."], "first_starts_that_became_something_else_on_PET-MAD": {"MoH(cyclo[CCHCHCHCH])(Cp)*": 4, "Mo(Cp)* + (Cp)*": 1}, "formation_energy_eV": {"reaction": "Mo(solid) + 10 CH4(g) → MoCp2* + 15 H2(g)", "rev-vdW-DF2": 10.21, "r²SCAN+rVV10": 11.46, "optB88-vdW": 10.13, "RPBE": 13.03, "range": "2.90 eV, 26% of their mean size (1.33 eV without RPBE)", "signs": "agree"}, "in_rev-vdW-DF2": {"bonded": "Mo to 2 Mo and 5 Si; C to 1 Si (×2)", "bonds_to_the_slab_Å": {"Mo1–Si(s)": [2.45, 2.54, 2.55, 2.57, 2.57], "Mo1–Mo(s)": [3.21, 3.26], "C8–Si(s)": [2.06], "C12–Si(s)": [2.13]}, "own_bonds_Å": {"Mo1–C2": 2.56, "C2–C4": 1.44, "C4–C6": 1.38, "C6–C8": 1.45, "Mo1–C10": 2.52, "C2–C10": 1.41, "C8–C10": 1.48, "C12–C14": 1.43, "C14–C16": 1.39, "C16–C18": 1.42, "Mo1–C20": 2.46, "C12–C20": 1.48, "C18–C20": 1.41}, "bader_charge_e": -0.7, "bader_charges_e": {"Mo1": 0.38, "C2": -0.13, "C4": -0.04, "C6": -0.04, "C8": -0.43, "C10": -0.18, "C12": -0.37, "C14": -0.04, "C16": -0.04, "C18": -0.06, "C20": -0.2}, "work_function_eV": {"clean": 4.59, "with_it": 4.15}, "d_band_centre_of_the_bonded_atoms_when_clean_eV": -0.28, "largest_move_of_a_slab_atom_Å": 0.44, "wavenumbers_cm-1": "71 75 86 87 134 142 151 165 181 189 196 213 230 271 292 557 566 580 584 662 703 733 753 765 795 802 806 818 827 839 845 892 899 966 973 990 1004 1048 1059 1063 1077 1092 1101 1236 1242 1289 1307 1356 1360 1384 1401 1453 1467 3064 3068 3101 3103 3108 3111 3121 3124 3133 3144", "poses_and_their_eV_above_it_on_the_structures_mesh": [["Mo to 2 Mo and 5 Si; C to 1 Si (×2)", 0.0], ["Mo to 1 Si", 0.63]], "structure_Å": "Mo1 0.00 0.00 0.81; C2 0.71 -1.33 2.89; H3 -0.22 -1.05 3.39; C4 1.17 -2.68 2.76; H5 0.56 -3.56 2.93; C6 2.49 -2.67 2.35; H7 3.10 -3.55 2.14; C8 2.91 -1.31 2.12; H9 3.94 -0.97 2.24; C10 1.77 -0.46 2.54; H11 1.90 0.59 2.80; C12 -1.18 2.69 2.22; H13 -0.51 3.54 2.38; C14 -2.61 2.79 2.26; H15 -3.19 3.66 1.95; C16 -3.14 1.55 2.62; H17 -4.20 1.30 2.66; C18 -2.07 0.67 2.90; H19 -2.20 -0.36 3.24; C20 -0.85 1.34 2.70; H21 0.06 1.14 3.27; Si(s) 0.04 -0.01 -1.73; Mo(s) -2.40 0.78 -1.17; Mo(s) 0.85 -2.46 -1.16; Si(s) -1.52 -1.55 -0.32; Si(s) 1.62 1.56 -0.43; Si(s) -0.83 2.32 0.15; Si(s) 2.34 -0.85 0.19"}, "run_times": ["a search for a fragment's poses with the learned potential PET-MAD (133 atoms): 2,287 s on 16 vCPUs (Intel Xeon).", "relaxations with a learned potential, and not DFT (133 atoms): 37 s on one shared H100.", "rev-vdW-DF2 relaxation of a slab, 3 runs (112 to 133 atoms): 64 to 1,058 s each on 16 vCPUs (AMD EPYC, Intel Xeon).", "rev-vdW-DF2 single point on a slab, with a search for lower electronic states, 3 runs (112 to 133 atoms): 41 to 749 s each on 16 vCPUs (AMD EPYC, Intel Xeon).", "r²SCAN+rVV10 single point on a slab, with a search for lower electronic states, 2 runs (112 to 133 atoms): 120 to 237 s each on 16 vCPUs (AMD EPYC, Intel Xeon).", "optB88-vdW single point on a slab, with a search for lower electronic states, 2 runs (112 to 133 atoms): 40 to 70 s each on 16 vCPUs (AMD EPYC, Intel Xeon).", "RPBE single point on a slab, with a search for lower electronic states, 2 runs (112 to 133 atoms): 36 to 45 s each on 16 vCPUs (AMD EPYC, Intel Xeon).", "rev-vdW-DF2 force constants of an adsorbate by finite differences in the DFT code, 4 runs (133 atoms): 574 to 1,593 s each on 16 vCPUs (AMD EPYC, Intel Xeon)."]}